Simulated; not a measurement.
{"formula": "Sr0.1Ba0.9WO4", "space_group": "I4_1/a", "property": "random alloy", "of": {"alloy": "Sr1-xBaxWO4", "x": 0.9}, "method": {"name": "r²SCAN on a special quasirandom cell of 120 atoms, at 0 K and without the entropy of mixing; the gap is HSE06's without spin–orbit coupling, self-consistent on one k-point, plus what a dense mesh adds in the end members, and with degenerate band edges averaged", "program": "The DFT code, and icet 4.0 for the arrangement"}, "notes": ["A point with no name holds a band edge of an end member, and in the alloy may lie on a valley's slope.", "The gap with spin–orbit coupling is HSE06's, less the 0.05 eV that the coupling takes from the end members' gaps in r²SCAN, in proportion.", "In our tests two codes' mixing energies differed by up to 1.3 meV per atom, which here would be 0.09 eV in the interaction parameter.", "The cell holds only 2 Sr atoms, so it is a rough stand-in for a random alloy, above all for the bowing.", "The distances are means over each shared site's 8 nearest atoms.", "The formation energy is relative to bcc Ba, fcc Sr (ferromagnetic in r²SCAN, unlike the real metal; the moments lower it by about 8 meV per atom), bcc W and O₂ molecules.", "Our list of phases has no other structure of this formula, so none was compared.", "Coordinates of k are in the reciprocal axes of the conventional cell."], "caution": "Some of these results are doubtful; see the notes after them.", "structure": {"origin_choice": 2, "cell": {"a": 5.623, "c": 12.611}, "sites": [[{"Sr": 0.1, "Ba": 0.9}, "4a", 0, 0.25, 0.125], ["W", "4b", 0, 0.25, 0.625], ["O", "16f", 0.1265, 0.0193, 0.704]], "relaxed_in": "r²SCAN", "starting_structure": "one between the relaxed SrWO4 and BaWO4, both begun in the structure of SrWO4, which is a calculated one from the Materials Project"}, "values": {"band_gap_eV": 6.31, "band_gap_with_spin_orbit_eV": 6.26, "gap_type": null, "valence_top_at": "Γ", "conduction_bottom_at": "zone-boundary point k = (0, 0, 1)", "least_direct_gap_eV": 6.35, "gaps_to_the_conduction_edge_at_other_points_eV": {"near k = (0.36, 0.54, 0)": 6.41, "near k = (0.3, 0.06, 1)": 6.58}, "bowing_at_this_x_eV": 0.09, "end_members_gaps_in_this_structure_eV": {"SrWO4": 6.07, "BaWO4": 6.34}, "mixing_energy_meV_per_atom": 2.3, "interaction_parameter_eV_per_shared_site": 0.151, "formation_energy_eV_per_atom": -2.875, "density_g_per_cm3": 6.33, "volume_Å3_per_atom": 16.61, "volume_above_vegards_law_percent": 0.0, "mean_nearest_neighbour_distances_Å": {"Sr–O": 2.66, "Ba–O": 2.76}}, "ground_state": {"method": "r²SCAN", "program": "dft", "energy_above_hull_meV_per_atom": 2}, "notes_on_the_results": {"notes": ["The direct and indirect gaps are too close to tell which is the smaller.", "The bowing is of the gap from Γ to zone-boundary point k = (0, 0, 1), which is 6.18 eV in SrWO4 and 6.34 in BaWO4.", "The structure is the supercell's average, in SrWO4's symmetry, and the atoms lie up to 0.14 Å from its sites. A learned potential took the relaxation's first steps, and DFT finished it."], "on_the_method": {"known_error": "In our tests on 35 oxides of early transition metals to which it gave over 4 eV, HSE06's gap was always wider than the measured one, mostly an edge of absorption, by 1.0 eV on average."}}, "run_times": {"this_property": ["r²SCAN single point, 7 runs (12 atoms): from 3 s (32 k-points) to 10 s (80 k-points) on 4 vCPUs (AMD EPYC), summing to 52 s.", "r²SCAN relaxation, 2 runs (12 atoms, 5 steps): 6 s (75 k-points) and 9 s (4×4×4 k-mesh) on 4 vCPUs (AMD EPYC).", "r²SCAN relaxation (120 atoms, 2×2×2 k-mesh, 4 steps): 89 s on 16 vCPUs (AMD EPYC).", "r²SCAN single point with band energies, 6 runs (12 atoms): from 6 s (75 k-points, bands at 3 k-points) to 12 s (75 k-points, bands at 49 k-points) on 4 vCPUs (AMD EPYC), summing to 50 s.", "r²SCAN single point with band energies (120 atoms, 1 k-point, bands at 8 k-points): 51 s on 16 vCPUs (AMD EPYC).", "r²SCAN+SOC single point with band energies, 3 runs (12 atoms): from 7 s (32 k-points, bands at 6 k-points) to 13 s (10 k-points, bands at 4 k-points) on 4 vCPUs (AMD EPYC), summing to 31 s.", "The learned potential PET-MAD, first guess at the structure, which DFT may not use (12 atoms): 15 s on 4 vCPUs (AMD EPYC).", "The learned potential PET-MAD, relaxations of the shaken end members, with the choice of their supercell (120 atoms): 71 s on 4 vCPUs (AMD EPYC).", "HSE06 single point with band energies, 4 runs (12 atoms, bands at 4 k-points): from 11 s (32 k-points) to 19 s (10 k-points) on 16 vCPUs (AMD EPYC), summing to 60 s.", "icet and the learned potential PET-MAD, search for a special quasirandom structure, and its relaxation to start DFT from (120 atoms): 75 s on 4 vCPUs (AMD EPYC).", "HSE06 single point with unfolded bands (120 atoms, 1 k-point, bands at 4 k-points): 51 min on 16 vCPUs (AMD EPYC).", "Together these used 15 vCPU-hours.", "Of these, the runs added for a random alloy's supercell (methods run: r²SCAN, a learned potential, HSE06, r²SCAN+SOC) used 15 vCPU-hours.", "A calculation may also rest on runs that weren't added for it.", "Its runs, timed or not, include those on its pure end members."]}}